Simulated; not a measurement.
{"formula": "CoSb3", "space_group": "Im-3", "property": "a first look at the phonon spectrum and its stability", "method": {"name": "harmonic phonons in a learned potential, starting from the crystal as relaxed in r²SCAN", "program": "the learned potential PET-MAD", "settings": {"potential": "PET-MAD"}, "run_in": "PET-MAD", "by_quantity": ["standard entropy: PET-MAD, harmonic, on a structure that the potential relaxed and DFT didn't, at 298 K", "heat capacity: PET-MAD, harmonic, at constant volume, on a structure that the potential relaxed and DFT didn't, at 298 K", "highest phonon at Γ without LO–TO splitting: PET-MAD, harmonic, on a structure that the potential relaxed and DFT didn't"], "in_general": "The potential, and not DFT, relaxes the crystal. Force constants come from moving each atom in a supercell. A potential has no electric fields or spins, so the LO–TO splitting is missing. In PET-MAD, 14 of 217 non-magnetic crystals known at room temperature have imaginary modes, and nine in ten of the stable ones' entropies lie within 8% of measured ones (CRC Handbook; Robie and Hemingway, 1995). The potential gives the forces, and no DFT is run. Our own scripts relax the crystal, and find the force constants and frequencies at the calculated wavevectors. phonopy interpolates, and the scripts sum over its modes."}, "notes": ["Harmonic phonons in the learned potential PET-MAD, which learned r²SCAN, from moving each atom in a supercell at least 18 Å across. The potential itself relaxed the crystal, to 23.25 Å³ per atom, and every value here is for that structure, which DFT didn't relax. The potential has no electric fields, so a polar insulator's LO–TO splitting is missing, and the top of its spectrum may be too low.", "Dispersion: every mode's frequency in cm⁻¹ along three lines from Γ, in the reciprocal axes of the conventional cell, up to the wave that doubles the primitive cell. A point with * is interpolated."], "structure": {"cell": {"a": 9.056}, "sites": [["Co", "8c", 0.25, 0.25, 0.25], ["Sb", "24g", 0, 0.1586, 0.334]], "relaxed_in": "r²SCAN", "starting_structure": "a measured one from the Crystallography Open Database"}, "values": {"has_no_imaginary_phonon_by_a_learned_potential": true, "lowest_optical_phonon_at_Γ_(negative_if_imaginary)_by_a_learned_potential_in_cm⁻¹": 80, "highest_phonon_at_Γ_without_the_LO_shift_by_a_learned_potential_in_cm⁻¹": 263, "lowest_phonon_among_the_waves_that_double_the_cell_(negative_if_imaginary)_by_a_learned_potential_in_cm⁻¹": 57, "most_imaginary_phonon_(negative_or_0_if_there_is_none)_by_a_learned_potential_in_cm⁻¹": 0, "top_of_the_phonon_spectrum_by_a_learned_potential_in_cm⁻¹": 274, "mean_phonon_frequency_by_a_learned_potential_in_cm⁻¹": 156, "ratio_of_the_lowest_phonon_gap's_upper_edge_to_its_lower_(1_if_there_is_no_gap)_by_a_learned_potential": 1.18, "zero-point_energy_by_a_learned_potential_in_meV_per_atom": 29.0, "vibrational_entropy_at_298_K_by_a_learned_potential_in_J/(K·mol_of_atoms)": 35.1, "harmonic_heat_capacity_at_298_K_by_a_learned_potential_in_J/(K·mol_of_atoms)": 23.6}, "notes_on_the_results": {"notes": ["Stability: no mode is imaginary at the wavevectors that were calculated, and the interpolation finds none between them, though it can miss a weak instability to a uniform strain.", "At Γ the optical modes are at 80 (×3), 81 (×3), 105 (×3), 114, 120 (×3), 121 (×2), 131 (×2), 137, 139 (×3), 141 (×3), 173 (×3), 174, 176 (×3), 180 (×2), 238 (×3), 242, 250 (×3), 253 (×2) and 263 (×3) cm⁻¹. The whole spectrum's top is 274 cm⁻¹.", "On the zone's boundary, where a wave doubles the cell, the lowest mode at each point is 57 cm⁻¹ at H and 60 cm⁻¹ at N. The softest has 91% of its kinetic energy on Sb. Sb moves furthest.", "Branches, with each element's share of their kinetic energy: 36 from 0 to 198 cm⁻¹ (96% Sb); 12 from 234 to 274 cm⁻¹ (87% Co, 13% Sb). The gap between them is 36 cm⁻¹ wide, and the frequency of its upper edge is 1.18 times that of its lower edge.", "The mean frequency is 156 cm⁻¹. By element it is 234 for Co and 130 for Sb. At 298 K the root-mean-square displacement along one axis is 0.065 Å for Co and 0.077 Å for Sb.", "The zero-point energy is 29.0 meV per atom, and the vibrational free energy, with it, is −27 meV per atom at 298 K, −166 at 600 K and −411 at 1000 K. At 298 K the entropy is 35.1 and the heat capacity at constant volume 23.6 J/(K·mol of atoms), which is 95% of 3R. These leave out anharmonicity, thermal expansion and any part of the electrons or spins.", "Along (ζ, 0, 0), ζ = 0: 0 (×3), 80 (×3), 81 (×3), 105 (×3), 114, 120 (×3), 121 (×2), 131 (×2), 137, 139 (×3), 141 (×3), 173 (×3), 174, 176 (×3), 180 (×2), 238 (×3), 242, 250 (×3), 253 (×2), 263 (×3); ζ = 1/2: 43, 44, 70, 70, 73, 78, 85 (×2), 86, 90, 101, 105, 111, 117, 118, 121, 125, 127, 131, 132, 134, 134, 138, 140, 144, 144, 144, 159, 164, 167, 172, 176, 178, 180, 180, 187, 237, 239, 241, 244, 249, 250, 252, 257, 258, 263, 263, 269; ζ = 1: 57 (×3), 77 (×3), 78 (×3), 89 (×3), 120 (×3), 122 (×2), 132, 136 (×3), 137 (×3), 146 (×2), 159 (×3), 164, 168 (×2), 180 (×3), 198, 234 (×3), 245 (×3), 254, 259 (×3), 274 (×2).", "Along (ζ, ζ, 0), ζ = 0: as above; ζ = 1/4*: 32, 40, 58, 74, 75, 77, 81, 83, 84, 100, 103, 105, 115, 116, 116, 121, 126, 130, 130, 131, 133, 137, 137, 139, 141, 142, 145, 159, 166, 171, 175, 176, 177, 178, 180, 182, 238, 241, 241, 244, 249, 251, 252, 254, 254, 262, 263, 266; ζ = 1/2: 60, 60 (×2), 72, 75, 80, 82, 84, 90, 97, 102, 104, 114, 116, 119, 120, 125, 126, 127, 133, 133, 135, 136, 137, 139, 144, 146, 147, 165, 169, 174, 176, 176, 179, 181, 184, 237, 242, 243, 246, 248, 251, 256 (×2), 257, 259, 263, 270.", "Along (ζ, ζ, ζ), ζ = 0: as above; ζ = 1/2: 61 (×2), 76 (×3), 82 (×3), 94 (×3), 100, 120 (×3), 126 (×2), 128 (×3), 133, 135 (×3), 142 (×3), 150 (×3), 179 (×2), 180 (×3), 182, 240 (×3), 251 (×2), 254, 255 (×3), 265 (×3); ζ = 1: 57 (×3), 77 (×3), 78 (×3), 89 (×3), 120 (×3), 122 (×2), 132, 136 (×3), 137 (×3), 146 (×2), 159 (×3), 164, 168 (×2), 180 (×3), 198, 234 (×3), 245 (×3), 254, 259 (×3), 274 (×2)."]}, "run_times": {"this_calculation": ["The learned potential PET-MAD, relaxation, and finite-displacement phonons in a supercell (256 atoms, 96 displacements): 88 s on 4 vCPUs (AMD EPYC).", "phonopy, phonon spectrum and thermal properties from given force constants (16 atoms): 2 s on 4 vCPUs (AMD EPYC).", "phonopy, phonon dispersion from given force constants (16 atoms): 1 s on 4 vCPUs (AMD EPYC).", "Together these used 6.1 vCPU-minutes."]}}